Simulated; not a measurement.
{"film": "Ir", "face": "Ir(111)", "precursor": "Ir(CH2CHCH2)(CO)3", "co_reactants": ["H2O2"], "about": "A calculated cycle of thermal atomic layer deposition (ALD), in growth on one face of the film itself, so it says nothing of nucleation on another material. Its values are calculated, and use a measurement only where they say so. The precursor and the process may never have been tried, and volatility wasn't calculated. * marks an adsorbed species, (g) a gas and (s) a solid. Formulas show which atoms are joined, and no multiple bonds.", "caveat": "In rev-vdW-DF2's tests of this slab with Cl, CO and an adatom, a finer k-mesh than the energies' moved an energy of adsorption by up to 0.02 eV (1.0%), a wider cell (where the site was the same) by 0.05 eV (2.3%), and more held layers by 0.06 eV (2.9%), where the percentages are of those energies' mean size.", "series": ["Thermal ALD on Ir(111) with H2O2, in which the metal's precursor changes", "Thermal ALD on Ir(111) from Ir(CH2CHCH2)(CO)3, in which the co-reactant changes", "Thermal ALD from Ir(CH2CHCH2)(CO)3 and H2O2, in which the film or its face changes"], "method": {"slab": "The slab was cut from the crystal at rev-vdW-DF2's lattice (a = 3.859 Å), and is 11.1 Å thick, with its lowest 67% of atoms held.", "dft": "Plane-wave PAW DFT in our DFT code. Each adsorbed fragment and each step was calculated alone on a slab about 11 to 14 Å wide. Learned potentials proposed poses and paths, and rev-vdW-DF2 gave the structures and the adsorbates' harmonic vibrations. r²SCAN+rVV10, optB88-vdW and RPBE are single points on those. optB88-vdW is close kin to rev-vdW-DF2, so their agreement shows little. RPBE has no dispersion, and can leave a molecule unbound on those structures, which acts as a false barrier to its landing, so its kinetics means little for bulky precursors.", "network": "The steps were listed by rule: the loss of each ligand, the scissions of small fragments, chosen transfers of H and of ligands, and the ways to volatile products. A step outside that list may be faster. A metal complex or silane that any of our cycles doses is taken only in the pose in which it lands, even where a step makes it on the face. Some have a form that is lower by 0.2 to about 2 eV, so such a step can be far too slow. A larger ligand breaks down only by the one or two routes that a rough search with the learned potential PET-MAD found easiest, and takes H in one order. That choice matters: for one Ru precursor, adding other cycles' carbon fragments cut the growth 7 to 600 times, and the precursor's own deposition thousands of times.", "rates": "Harmonic transition-state theory, on the adsorbates' own modes less a saddle's lowest, with those under 50 cm⁻¹ raised to that, and ideal gases with their full entropy. There's no tunnelling, and equivalent paths count once. Diffusion and a molecule's landing in its adsorbed state are assumed to have no barrier. An atom joins or leaves a solid, with no barrier, as a bare adatom. On a flat face a lone one usually lies well above the solid, so the last ligand may leave more easily at a real step or island. A metal atom can also do so with one of the face's O, as at a kink, and in a further run with one halogen. Either can give etching, which may or may not be real. Where DFT's layers of a compound film's own elements, or of Al or Zn, gather into islands, atoms also pass straight between those and the solids, which can speed etching as well as growth, though a step's values are a lone adatom's. Other atoms first have to leave theirs.", "simulation": "Our own mean-field rate equations, with 15 sites a nm² and nothing fitted to measurements, ran from the clean face for up to 100 cycles. Residues can go on building up for thousands, so even a growth that isn't marked as still changing may later fall, or stop. By-products never return, one with a metal, Si or B but no C or H leaves no faster than its vapour pressure in that functional allows (where it isn't also a reactant, and the calculated solids and 100 Pa of O2 can make it up; RPBE's is often many powers of ten above the others', and can give false etching), and the face keeps its structure. In a cycle, residues stay on top and block the face, and a solid that their chemical potentials favour is only noted. The precursor was also run by itself, on the steps that all its cycles on this face share, and once more with its metal's carbides, nitrides, oxides and phosphides free to grow and one atomic layer of the film within reach. Any carbon of its own can also become graphite, with no barrier, in a third such run, and in no other. In those three its own O, and its N except on a nitride, are crowded as its other fragments are. No other solid has a surface of its own, so the model can miss the growth of an oxide that ends a real window. The cycles ended sooner only where they repeated exactly, or were very slow to integrate. Any others are marked as still changing if their deposit varied by over 5% plus 0.005 atoms a nm² in the last 30, unless they swing. A swing's mean can depend on the time steps. Bare foreign adatoms that are under 1e-20 a site name no solid, unless the face also holds islands of them, or bare carbon chains.", "crowding": "A fragment's binding weakens as in DFT's layers of it, or of one with the same two or more atoms other than H, and steeply beyond the densest, which a small cell can make too sharp for a large ligand. Any other, and NH3, is raised by the layer's spreading pressure times its van der Waals footprint, and if it's volatile by at most its binding. Any attraction in DFT's layers is left out, unless single atoms gather into islands. A gas with a calculated vapour pressure counts as volatile above 1e-4 Pa, a sharp switch that can itself start or stop the growth. Only this cycle's own layers lend their curves, so another cycle on this face may crowd the same fragment differently. A molecule that may lie on top of the layer takes almost no room, so one that evaporates slowly can pile up past a layer. A metal complex's saddle is raised as its reactants are, and any other by the mean of its two sides. There are no hydrogen bonds between unlike species, so NH3 and H2O are hindered too much. In 5678 of our rev-vdW-DF2 calculations of a fragment or a saddle in a layer of another, made after this rule was chosen, the mean rise was 0.52 eV, and 0.80 eV by this rule, whose mean error was 0.50 eV (77% of the rises' mean size). 40% of those layers were of O, CO, Cl or F, and 75% on pure metals. A full layer can jam, since a step's products need their whole size in it, which can give a false lack of growth. Growth can be very sensitive to those sizes: making one residue 7% smaller cut one cycle's a hundredfold, and giving fragments that differ only in H their own sizes, in place of one, moved some onsets by over 200 K, in several functionals alike. The model also assumes that H crowds only H, that bare metal atoms crowd only each other, that a co-reactant's own O, N, halogen, Si, B, Al or Zn species crowd only each other (but for O beside a halide or oxide precursor), and that all the rest crowd each other. In DFT's layers those groups do crowd each other. The assumption stands in for a real layer's defects and for reactions on top of it, so the groups' amounts can add up to more than a real face holds. One further run has a single group. Where a layer was calculated in two cells, and its lone fragment binds more strongly in the wider one than in the narrower, that gain is left out, as is any smaller repulsion."}, "checks_against_measurements": ["This model missed our pass mark against published processes (70% of each outcome right, and temperatures within 50 K, better than guessing their median and 75% in order). So did an earlier version, whose cases guided its changes. It ran at its own doses, on flat faces, and is fitted to no case, but wasn't built blind to any. Growth counted, self-limited or not, at any temperature that the paper tried, unless one foreign solid stayed favoured. The figures are rev-vdW-DF2's. Its new cases are too few for a pass. Of 6 processes that grew the metal, it grew it in 3, but all of those are just old cases with one more dose. In 6 that grew an oxide or a nitride, it grew no metal, but nothing else either. For 7 precursors, its temperatures of decomposition were a mean 219 K from the published ones (42% of the absolute temperature; +162 K with its sign), or 120 K (23%; +40 K) if their carbon can become graphite, against 85 K for guessing their median. Many of the published ones are only upper bounds, and one is disputed. On the old cases, which are no test of the changes, it grew the metal in 19 of the 24 that did (RPBE in 4, and rev-vdW-DF2 in 2 if every adsorbate crowds every other), and wrongly in 3 of the 11 that didn't. It was off by 78 K (16%; +58 K) in 18 lowest reported temperatures of growth, against 47 K for guessing, and by 267 K (50%; +255 K) in 8 of decomposition, or 126 K (24%; +37 K) with graphite, against 86 K. Temperatures outside 50 to 650 °C count as those ends, and without graphite 9 of the 15 precursors didn't decompose below 650 °C. Most of the processes that grew the metal burn the ligands of Ru, Rh or Ir, and none confirms the model's growth from a chloride, or of a silicide or an aluminide.", "Against the tabulated enthalpies of 26 whole reactions of 12 precursors (halides, carbonyls and RuO₄), for each molecule of precursor, the mean absolute error was 1.57 eV (47% of the mean size) in rev-vdW-DF2, 1.59 (47%) in r²SCAN+rVV10, 1.94 (57%) in optB88-vdW and 1.76 (52%) in RPBE. Every one was too far uphill in every method, so the methods' spread doesn't show this error. VASP repeated three of them in all but RPBE, and was a further 0.05 to 0.36 eV uphill (2% to 13% of the error). In rev-vdW-DF2, 93 differences between them of over 0.3 eV (5.1 on average) were 15% off, and 95% had the right sign. So rev-vdW-DF2 missed our pass mark (0.5 eV and 15%). For 3 that burn two precursors' ligands, the mean absolute error was 5.53 eV (8.9% of the mean size) in rev-vdW-DF2, 4.46 (7.1%) in r²SCAN+rVV10, 5.67 (9.1%) in optB88-vdW and 4.88 (7.8%) in RPBE. So rev-vdW-DF2 missed our pass mark (the same).", "Against 15 barriers of small molecules on Ru, Rh, Ir and NiAl, derived from measurements (three are those of functionals that match molecular beams, one of them RPBE), the mean absolute error was 0.41 eV (46% of the mean size) in rev-vdW-DF2, 0.50 (55%) in r²SCAN+rVV10, 0.35 (39%) in optB88-vdW and 0.16 (18%) in RPBE. On average rev-vdW-DF2 put the 7 from the gas 0.56 eV (77%) too low, the 5 splittings on the surface 0.29 eV (31%) too low and the 3 recombinations 0.28 eV (22%) too high. In rev-vdW-DF2, 29 differences between them of over 0.2 eV (0.87 on average) were 58% off, and 86% had the right sign. So rev-vdW-DF2 missed our pass mark (0.2 eV and 25%, with differences under 50% off and 85% right in sign). RPBE met it. Trends between faces are barely tested. No measured case had a halogen, a precursor or a large ligand, or was on Mo or a silicide.", "Against 9 binding energies of H, O and small molecules on Ru, Rh and Ir, derived from measurements, the mean absolute error was 0.33 eV (29% of the mean size) in rev-vdW-DF2, 0.49 (43%) in r²SCAN+rVV10, 0.33 (29%) in optB88-vdW and 0.29 (25%) in RPBE. In rev-vdW-DF2, all of them were too strong. RPBE's error is mostly that of NH₃ and two alkanes, which it binds too weakly or not at all. So rev-vdW-DF2 missed our pass mark (0.2 eV and 25%, with differences under 50% off and 85% right in sign). Trends between faces are barely tested. No measured case had a halogen, a precursor or a large ligand, or was on Mo or a compound."], "this_network": {"fragments": 68, "steps": {"with a saddle": 134, "with no saddle on their lowest proposed path": 1, "with an estimated top": 2, "left out for want of a value": 2}, "layers": 11, "left_out": ["CH3CH* + O* → CH3C* + OH*", "OOH* → O2* + H*"]}, "how_steps_are_given": "All are for the bare face, and count from reactants that lie apart, so crowding changes them. A rate is the constant times each reactant's coverage, and a landing's is for one site at its dose's pressure. The lists of fastest steps rank only scissions, chosen transfers and desorption, and not additions or most other reverse steps, which may be faster.", "cycle": {"simulation": "rev-vdW-DF2's at 225 °C", "outcome": "self-limited growth", "its last cycle's balance for each Ir atom, to two figures, without traces but with side reactions, which an endless supply of gas can make huge": "Ir(CH2CHCH2)(CO)3(g) + 3.9 H2O2(g) → Ir(s) + 0.32 CH2CCH2(g) + 2 CO2(g) + 0.3 C2H2(g) + 2.4 CO(g) + 1.2 H2(g) + 4.3 H2O(g)", "doubt": "On a real face they may stay, or react in another way.", "route": "One closed route along that cycle's net flows, for one unit of Ir. Others run beside it, so its net reaction needn't be the balance.", "net": {"reaction": "Ir(CH2CHCH2)(CO)3(g) + 7 H2O2(g) → Ir(s) + 3 CO2(g) + 3 CO(g) + 3/2 H2(g) + 8 H2O(g)", "electronic energy, and free energy at 200, 300 and 400 °C with each gas at 1 bar, in eV": {"rev-vdW-DF2": [-19.58, -24.81, -25.79, -26.74], "r²SCAN+rVV10": [-20.12, -25.35, -26.33, -27.28], "optB88-vdW": [-19.64, -24.87, -25.85, -26.8], "RPBE": [-20.15, -25.38, -26.36, -27.32]}, "by_other_methods": {"about": "Enthalpy at 298 K, partly from measurement. The gases and the solid's free atoms are in each method, in Gaussians, with rev-vdW-DF2's vibrations. It has no spin–orbit coupling, whose lowering of a heavy atom would put deposition further downhill. No rate or simulation uses it. Against the tabulated enthalpies of 12 reductions of gaseous halides and oxides by H₂, the mean absolute error was 0.46 eV (20% of the mean size) in ωB97M-V, 0.55 (23%) in ωB97M(2) and 0.35 (15%) in CCSD(T). So ωB97M-V missed our pass mark (0.5 eV and 15%). On the 26 reactions by which the slabs' methods were checked, the mean absolute error was 0.72 eV (21% of the mean size) in ωB97M-V, 0.85 (25%) in ωB97M(2) and 0.32 (9.4%) in CCSD(T). On the 3 that burn ligands, the mean absolute error was 1.68 eV (2.7% of the mean size) in ωB97M-V, 1.68 (2.7%) in ωB97M(2) and 0.32 (2.1%) in CCSD(T) (on the 1 that gave a value). No scored case had Rh or Ir.", "enthalpy_at_25_°C_eV": {"CCSD(T)": -21.92, "ωB97M-V": -21.74, "ωB97M(2)": -21.28}}}, "doses": [{"dose": "Ir(CH2CHCH2)(CO)3", "sum": "Ir(CH2CHCH2)(CO)3(g) → Ir(s) + CHCHC* + 3 CO(g) + 3/2 H2(g)", "steps": [{"step": "Ir(CH2CHCH2)(CO)3(g) → Ir(CH2CHCH2)(CO)3*", "rev-vdW-DF2": [-3.91, 0.0, 3.7, 3.6, 3.6], "r²SCAN+rVV10": [-4.57, 0.0, 3.7, 3.6, 3.6], "optB88-vdW": [-3.78, 0.0, 3.7, 3.6, 3.6], "RPBE": [-1.8, 0.0, 3.7, 3.6, 3.6]}, {"step": "Ir(CH2CHCH2)(CO)3* → Ir(CH2CHCH)(CO)3* + H*", "rev-vdW-DF2": [0.03, 0.66, 7.8, 8.8, 9.5], "r²SCAN+rVV10": [-0.03, 0.59, 8.5, 9.4, 10.0], "optB88-vdW": [0.04, 0.77, 6.6, 7.8, 8.6], "RPBE": [0.11, 0.83, 6.0, 7.2, 8.2], "bonds_at_the_saddle": "C–H 1.47 Å", "log10_prefactor": 14.5}, {"step": "Ir(CH2CHCH)(CO)3* → Ir(CO)3* + CH2CHCH*", "rev-vdW-DF2": [-0.57, 0.0, 13.0, 13.1, 13.1], "r²SCAN+rVV10": [-0.59, 0.0, 13.0, 13.1, 13.1], "optB88-vdW": [-0.56, 0.04, 12.9, 12.9, 12.9], "RPBE": [-0.81, 0.0, 13.0, 13.1, 13.1], "bonds_at_the_saddle": "Ir–C 2.36 Å", "log10_prefactor": 13.1}, {"step": "Ir(CO)3* → Ir(CO)2* + CO*", "rev-vdW-DF2": [-0.28, 0.08, 12.1, 12.2, 12.3], "r²SCAN+rVV10": [-0.33, 0.08, 12.0, 12.2, 12.3], "optB88-vdW": [-0.31, 0.05, 12.4, 12.5, 12.6], "RPBE": [-0.39, 0.05, 12.4, 12.5, 12.6], "bonds_at_the_saddle": "Ir–C 2.45 Å", "log10_prefactor": 12.9}, {"step": "Ir(CO)2* → Ir(CO)* + CO*", "rev-vdW-DF2": [-0.04, 0.29, 9.3, 9.8, 10.2], "r²SCAN+rVV10": [-0.11, 0.22, 10.0, 10.4, 10.7], "optB88-vdW": [-0.03, 0.3, 9.2, 9.7, 10.1], "RPBE": [0.04, 0.43, 7.8, 8.6, 9.2], "bonds_at_the_saddle": "Ir–C 2.98 Å", "log10_prefactor": 12.4}, {"step": "CH2CHCH* → CH2CHC* + H*", "rev-vdW-DF2": [-0.2, 0.31, 10.7, 11.1, 11.4], "r²SCAN+rVV10": [-0.25, 0.27, 11.2, 11.5, 11.8], "optB88-vdW": [-0.16, 0.38, 10.0, 10.6, 11.0], "RPBE": [-0.17, 0.35, 10.4, 10.9, 11.2], "bonds_at_the_saddle": "C–H 1.50 Å", "log10_prefactor": 13.9}, {"step": "CH2CHC* → CHCHC* + H*", "rev-vdW-DF2": [0.11, 0.71, 6.8, 7.9, 8.7], "r²SCAN+rVV10": [0.0, 0.63, 7.6, 8.6, 9.3], "optB88-vdW": [0.18, 0.81, 5.6, 7.0, 7.9], "RPBE": [0.2, 0.8, 5.8, 7.1, 8.0], "bonds_at_the_saddle": "C–H 1.46 Å", "log10_prefactor": 14.1}, {"step": "Ir(CO)* → Ir* + CO*", "rev-vdW-DF2": [0.11, 0.48, 7.4, 8.2, 8.8], "r²SCAN+rVV10": [0.08, 0.45, 7.6, 8.4, 9.0], "optB88-vdW": [0.12, 0.52, 6.9, 7.9, 8.5], "RPBE": [0.26, 0.73, 4.7, 6.0, 7.0], "bonds_at_the_saddle": "Ir–C 2.27 Å", "log10_prefactor": 12.4}, {"step": "CO* → CO(g)", "times": "3", "rev-vdW-DF2": [2.18, 2.18, -6.5, -2.7, 0.0], "r²SCAN+rVV10": [2.43, 2.43, -9.2, -4.8, -1.8], "optB88-vdW": [2.13, 2.13, -6.0, -2.3, 0.4], "RPBE": [1.8, 1.8, -2.5, 0.7, 2.9], "log10_prefactor": 16.5}, {"step": "2 H* → H2*", "times": "3/2", "rev-vdW-DF2": [0.96, 1.01, 4.0, 6.0, 7.3], "r²SCAN+rVV10": [1.18, 1.19, 2.2, 4.4, 6.0], "optB88-vdW": [0.88, 0.95, 4.7, 6.5, 7.8], "RPBE": [0.77, 0.93, 4.9, 6.7, 7.9], "bonds_at_the_saddle": "H–H 0.76 Å", "log10_prefactor": 14.9}, {"step": "H2* → H2(g)", "times": "3/2", "rev-vdW-DF2": [0.05, 0.05, 11.1, 11.0, 11.0], "r²SCAN+rVV10": [0.06, 0.06, 11.0, 10.9, 10.9], "optB88-vdW": [0.06, 0.06, 11.0, 10.9, 10.9], "RPBE": [-0.02, 0.0, 11.8, 11.6, 11.5], "log10_prefactor": 11.4}, {"step": "Ir* → Ir(s)", "reaction_energy_eV": {"rev-vdW-DF2": -1.83, "r²SCAN+rVV10": -1.93, "optB88-vdW": -1.73, "RPBE": -1.72}}]}, {"dose": "H2O2", "sum": "CHCHC* + 7 H2O2(g) → 3 CO2(g) + 8 H2O(g)", "steps": [{"step": "H2O2(g) → H2O2*", "times": "7", "rev-vdW-DF2": [-0.66, 0.0, 5.1, 5.1, 5.1], "r²SCAN+rVV10": [-0.84, 0.0, 5.1, 5.1, 5.1], "optB88-vdW": [-0.66, 0.0, 5.1, 5.1, 5.1], "RPBE": [-0.08, 0.0, 2.8, 2.9, 2.9]}, {"step": "H2O2* → 2 OH*", "times": "7", "rev-vdW-DF2": [-2.38, 0.07, 12.1, 12.3, 12.4], "r²SCAN+rVV10": [-2.59, 0.11, 11.8, 12.0, 12.1], "optB88-vdW": [-2.38, 0.07, 12.2, 12.3, 12.4], "RPBE": [-2.07, 0.14, 11.4, 11.7, 11.8], "bonds_at_the_saddle": "O–O 1.58 Å", "log10_prefactor": 12.9}, {"step": "2 OH* → H2O* + O*", "times": "8", "rev-vdW-DF2": [-0.49, 0.0, 13.0, 13.1, 13.1], "r²SCAN+rVV10": [-0.47, 0.0, 13.0, 13.1, 13.1], "optB88-vdW": [-0.48, 0.0, 13.0, 13.1, 13.1], "RPBE": [-0.58, 0.0, 13.0, 13.1, 13.1], "bonds_at_the_saddle": "O–H 1.23 Å, H–O 1.20 Å", "log10_prefactor": 13.1}, {"step": "CHCHC* + O* → CCHCHO*", "rev-vdW-DF2": [-0.27, 1.24, 0.0, 2.3, 3.9], "r²SCAN+rVV10": [-0.21, 1.4, -1.7, 0.9, 2.7], "optB88-vdW": [-0.34, 1.2, 0.5, 2.7, 4.2], "RPBE": [-0.44, 1.25, 0.0, 2.3, 3.9], "bonds_at_the_saddle": "C–O 2.19 Å", "log10_prefactor": 13.2}, {"step": "CCHCHO* → CCHCO* + H*", "rev-vdW-DF2": [-0.08, 0.65, 7.9, 8.9, 9.6], "r²SCAN+rVV10": [-0.07, 0.68, 7.5, 8.5, 9.3], "optB88-vdW": [-0.04, 0.71, 7.1, 8.3, 9.1], "RPBE": [-0.16, 0.56, 8.8, 9.6, 10.2], "bonds_at_the_saddle": "C–H 1.46 Å", "log10_prefactor": 14.5}, {"step": "CCHCO* → CHC* + CO*", "rev-vdW-DF2": [-0.43, 0.69, 6.9, 8.1, 8.9], "r²SCAN+rVV10": [-0.61, 0.68, 7.0, 8.2, 9.0], "optB88-vdW": [-0.43, 0.67, 7.1, 8.3, 9.1], "RPBE": [-0.52, 0.69, 6.9, 8.2, 9.0], "bonds_at_the_saddle": "C–C 2.06 Å", "log10_prefactor": 14.2}, {"step": "CHC* + O* → CHCO*", "rev-vdW-DF2": [-0.66, 1.32, -1.1, 1.3, 3.0], "r²SCAN+rVV10": [-0.48, 1.48, -2.9, -0.1, 1.8], "optB88-vdW": [-0.74, 1.29, -0.9, 1.5, 3.2], "RPBE": [-0.95, 1.3, -1.0, 1.5, 3.1], "bonds_at_the_saddle": "C–O 2.00 Å", "log10_prefactor": 12.9}, {"step": "CHCO* → CO* + CH*", "rev-vdW-DF2": [-1.31, 0.41, 9.4, 10.1, 10.6], "r²SCAN+rVV10": [-1.49, 0.37, 9.9, 10.5, 10.9], "optB88-vdW": [-1.3, 0.44, 9.2, 9.9, 10.4], "RPBE": [-1.37, 0.39, 9.6, 10.3, 10.8], "bonds_at_the_saddle": "C–C 1.66 Å", "log10_prefactor": 13.7}, {"step": "H2O* → H2O(g)", "times": "8", "rev-vdW-DF2": [0.53, 0.53, 10.0, 10.8, 11.3], "r²SCAN+rVV10": [0.7, 0.7, 8.2, 9.3, 10.1], "optB88-vdW": [0.52, 0.52, 10.1, 10.9, 11.4], "RPBE": [0.08, 0.08, 13.0, 13.1, 13.1], "log10_prefactor": 15.5}, {"step": "CH* + O* → HCO*", "rev-vdW-DF2": [0.29, 1.7, -4.9, -1.7, 0.5], "r²SCAN+rVV10": [0.35, 1.84, -6.3, -2.9, -0.5], "optB88-vdW": [0.21, 1.69, -4.7, -1.6, 0.6], "RPBE": [0.12, 1.67, -4.5, -1.4, 0.8], "bonds_at_the_saddle": "C–O 1.88 Å", "log10_prefactor": 13.2}, {"step": "HCO* → CO* + H*", "rev-vdW-DF2": [-1.07, 0.51, 8.8, 9.6, 10.2], "r²SCAN+rVV10": [-1.16, 0.61, 7.7, 8.8, 9.5], "optB88-vdW": [-1.07, 0.5, 8.9, 9.7, 10.3], "RPBE": [-1.24, 0.36, 10.4, 10.9, 11.3], "bonds_at_the_saddle": "C–H 1.18 Å", "log10_prefactor": 14.1}, {"step": "CO* + O* → CO2*", "times": "3", "rev-vdW-DF2": [0.8, 1.28, -0.9, 1.5, 3.2], "r²SCAN+rVV10": [0.99, 1.42, -2.3, 0.4, 2.2], "optB88-vdW": [0.75, 1.3, -1.0, 1.4, 3.0], "RPBE": [0.36, 1.35, -1.5, 1.0, 2.7], "bonds_at_the_saddle": "O–C 1.76 Å", "log10_prefactor": 12.8}, {"step": "CO2* → CO2(g)", "times": "3", "rev-vdW-DF2": [0.17, 0.17, 12.3, 12.5, 12.6], "r²SCAN+rVV10": [0.26, 0.26, 11.4, 11.7, 11.9], "optB88-vdW": [0.22, 0.22, 11.8, 12.0, 12.2], "RPBE": [-0.1, 0.0, 13.0, 13.1, 13.1], "log10_prefactor": 14.0}, {"step": "H* + O* → OH*", "times": "2", "rev-vdW-DF2": [0.26, 1.18, 1.0, 3.1, 4.6], "r²SCAN+rVV10": [0.29, 1.33, -0.6, 1.8, 3.5], "optB88-vdW": [0.25, 1.21, 0.7, 2.9, 4.4], "RPBE": [0.2, 1.17, 1.1, 3.2, 4.7], "bonds_at_the_saddle": "O–H 1.43 Å", "log10_prefactor": 13.5}]}]}, "competing_reactions": {"fastest_steps_of_each_reactant_and_ligand": {"Ir(CH2CHCH2)(CO)3*": [{"step": "Ir(CH2CHCH2)(CO)3* → Ir(CH2CHCH2)(CO)2* + CO*", "rev-vdW-DF2": [-0.74, 0.07, 12.3, 12.5, 12.6], "r²SCAN+rVV10": [-0.82, 0.09, 12.2, 12.3, 12.4], "optB88-vdW": [-0.81, 0.05, 12.5, 12.6, 12.7], "RPBE": [-1.06, 0.0, 13.0, 13.1, 13.1], "bonds_at_the_saddle": "Ir–O 2.81 Å", "log10_prefactor": 13.1}, {"step": "Ir(CH2CHCH2)(CO)3* → Ir(CH2CCH2)(CO)3* + H*", "rev-vdW-DF2": [-0.28, 0.44, 10.2, 10.7, 11.2], "r²SCAN+rVV10": [-0.32, 0.4, 10.6, 11.1, 11.5], "optB88-vdW": [-0.25, 0.51, 9.4, 10.1, 10.6], "RPBE": [-0.18, 0.52, 9.3, 10.0, 10.6], "bonds_at_the_saddle": "C–H 1.44 Å", "log10_prefactor": 14.6}, {"step": "Ir(CH2CHCH2)(CO)3* → Ir(CH2CHCH)(CO)3* + H*", "values": "as above"}, {"step": "Ir(CH2CHCH2)(CO)3* → Ir(CH2CHCH2)(CO)3(g)", "rev-vdW-DF2": [3.91, 3.91, -20.9, -13.8, -8.8], "r²SCAN+rVV10": [4.57, 4.57, -27.9, -19.6, -13.7], "optB88-vdW": [3.78, 3.78, -19.6, -12.7, -7.8], "RPBE": [1.8, 1.8, 1.6, 4.8, 7.0], "log10_prefactor": 20.6}], "H2O2*": [{"step": "H2O2* → 2 OH*", "values": "as above"}, {"step": "H2O2* → H2O2(g)", "rev-vdW-DF2": [0.66, 0.66, 9.1, 10.2, 10.9], "r²SCAN+rVV10": [0.84, 0.84, 7.1, 8.6, 9.5], "optB88-vdW": [0.66, 0.66, 9.0, 10.1, 10.9], "RPBE": [0.08, 0.08, 13.0, 13.1, 13.1], "log10_prefactor": 16.0}, {"step": "H2O2* → OOH* + H*", "note": "In DFT further bonds parted beyond its top.", "rev-vdW-DF2": [-0.04, 0.55, 8.3, 9.1, 9.6], "r²SCAN+rVV10": [-0.06, 0.63, 7.6, 8.4, 9.0], "optB88-vdW": [-0.07, 0.58, 8.1, 8.8, 9.4], "RPBE": [0.01, 0.63, 7.5, 8.4, 9.0], "bonds_at_the_saddle": "O–H 1.40 Å", "log10_prefactor": 13.9}], "CH2CHCH2*": [{"step": "CH2CHCH2* → CH2CCH2* + H*", "rev-vdW-DF2": [-0.05, 0.4, 9.6, 10.1, 10.5], "r²SCAN+rVV10": [-0.11, 0.35, 10.1, 10.6, 10.9], "optB88-vdW": [0.02, 0.51, 8.5, 9.2, 9.7], "RPBE": [0.02, 0.49, 8.7, 9.4, 9.8], "bonds_at_the_saddle": "C–H 1.49 Å", "log10_prefactor": 13.6}, {"step": "CH2CHCH2* → CH2CHCH* + H*", "rev-vdW-DF2": [-0.1, 0.47, 8.6, 9.2, 9.7], "r²SCAN+rVV10": [-0.18, 0.43, 9.0, 9.6, 10.0], "optB88-vdW": [-0.02, 0.59, 7.3, 8.2, 8.8], "RPBE": [-0.01, 0.57, 7.5, 8.3, 8.9], "bonds_at_the_saddle": "C–H 1.47 Å", "log10_prefactor": 13.3}, {"step": "CH2CHCH2* + O* → CH2CHCH* + OH*", "rev-vdW-DF2": [0.15, 1.38, -0.7, 1.7, 3.3], "r²SCAN+rVV10": [0.11, 1.49, -1.8, 0.7, 2.5], "optB88-vdW": [0.23, 1.42, -1.1, 1.3, 3.0], "RPBE": [0.19, 1.42, -1.0, 1.3, 3.0], "bonds_at_the_saddle": "C–H 1.43 Å, H–O 1.19 Å", "log10_prefactor": 13.8}], "CO*": [{"step": "CO* → CO(g)", "values": "as above"}, {"step": "CO* → C* + O*", "rev-vdW-DF2": [1.25, 3.12, -20.5, -14.8, -10.8], "r²SCAN+rVV10": [1.18, 3.24, -21.8, -15.9, -11.8], "optB88-vdW": [1.36, 3.23, -21.7, -15.8, -11.7], "RPBE": [1.66, 3.49, -24.5, -18.1, -13.6], "bonds_at_the_saddle": "C–O 1.82 Å", "log10_prefactor": 12.6}]}, "the_precursor_alone": {"about": "One dose and purge of the precursor on the clean face at 400 °C, in rev-vdW-DF2's simulation.", "gases_given_off_less_taken_up_per_nm2": {"CO(g)": 3800, "C2H2(g)": 1600, "Ir(CH2CHCH2)(CO)3(g)": -1300, "H2(g)": 1200, "CH2CCH2(g)": 240, "C2H4(g)": 0.15}, "left_on_each_nm2": {"CHCHC*": 2.7, "C*": 0.86, "CH*": 0.47, "C2*": 0.42, "CHC*": 0.088}, "one_of_its_routes": "Ir(CH2CHCH2)(CO)3(g) → Ir(s) + 3/2 C2H2(g) + 3 CO(g) + H2(g)", "steps": [{"step": "Ir(CH2CHCH2)(CO)3(g) → Ir(CH2CHCH2)(CO)3*", "values": "as above"}, {"step": "Ir(CH2CHCH2)(CO)3* → Ir(CH2CHCH2)(CO)2* + CO*, with no saddle by assumption", "note": "Many starts of Ir(CH2CHCH2)(CO)3* fell apart as they relaxed on the learned potential PET-MAD, so the simulation lets it split and rejoin with no saddle, beside any path that has one. DFT didn't test that.", "reaction_energy_eV": {"rev-vdW-DF2": -0.74, "r²SCAN+rVV10": -0.82, "optB88-vdW": -0.81, "RPBE": -1.06}}, {"step": "Ir(CH2CHCH2)(CO)2* → Ir(CH2CHCH2)(CO)* + CO*", "rev-vdW-DF2": [-0.3, 0.28, 10.2, 10.7, 11.1], "r²SCAN+rVV10": [-0.33, 0.27, 10.3, 10.8, 11.1], "optB88-vdW": [-0.31, 0.24, 10.5, 11.0, 11.3], "RPBE": [-0.46, 0.19, 11.1, 11.5, 11.7], "bonds_at_the_saddle": "Ir–C 3.12 Å", "log10_prefactor": 13.2}, {"step": "Ir(CH2CHCH2)(CO)* → Ir(CH2CHCH2)* + CO*", "rev-vdW-DF2": [-0.16, 0.22, 10.5, 10.9, 11.2], "r²SCAN+rVV10": [-0.19, 0.19, 10.8, 11.2, 11.4], "optB88-vdW": [-0.18, 0.19, 10.7, 11.1, 11.3], "RPBE": [-0.32, 0.18, 10.9, 11.2, 11.4], "bonds_at_the_saddle": "Ir–C 2.68 Å", "log10_prefactor": 12.8}, {"step": "Ir(CH2CHCH2)* → Ir(CH2CHCH)* + H*", "rev-vdW-DF2": [0.27, 0.88, 4.0, 5.5, 6.5], "r²SCAN+rVV10": [0.2, 0.84, 4.5, 5.8, 6.8], "optB88-vdW": [0.33, 0.98, 3.0, 4.6, 5.7], "RPBE": [0.59, 1.18, 0.8, 2.8, 4.2], "bonds_at_the_saddle": "C–H 1.45 Å", "log10_prefactor": 13.2}, {"step": "Ir(CH2CHCH)* → Ir* + CH2CHCH*", "rev-vdW-DF2": [0.17, 0.84, 3.4, 4.9, 6.0], "r²SCAN+rVV10": [0.16, 0.88, 3.0, 4.6, 5.7], "optB88-vdW": [0.22, 0.88, 3.0, 4.6, 5.7], "RPBE": [0.46, 1.17, 0.0, 2.1, 3.6], "bonds_at_the_saddle": "Ir–C 2.78 Å", "log10_prefactor": 12.3}, {"step": "CH2CHCH* → CH2CHC* + H*", "values": "as above"}, {"step": "CH2CHC* → CHCHC* + H*", "values": "as above"}, {"step": "CHCHC* → CHC* + CH*", "rev-vdW-DF2": [0.0, 1.27, 0.6, 2.9, 4.5], "r²SCAN+rVV10": [-0.08, 1.32, 0.2, 2.5, 4.1], "optB88-vdW": [0.05, 1.3, 0.4, 2.7, 4.3], "RPBE": [0.01, 1.29, 0.5, 2.8, 4.4], "bonds_at_the_saddle": "C–C 2.00 Å", "log10_prefactor": 14.1}, {"step": "CHC* + H* → C2H2*", "rev-vdW-DF2": [-0.56, 0.78, 5.0, 6.4, 7.4], "r²SCAN+rVV10": [-0.46, 0.82, 4.5, 6.0, 7.1], "optB88-vdW": [-0.61, 0.83, 4.4, 5.9, 7.0], "RPBE": [-0.61, 0.81, 4.7, 6.1, 7.1], "bonds_at_the_saddle": "C–H 1.48 Å", "log10_prefactor": 13.2}, {"step": "CO* → CO(g)", "times": "3", "values": "as above"}, {"step": "2 CH* → C2H2*", "times": "1/2", "rev-vdW-DF2": [0.63, 1.26, -0.6, 1.8, 3.5], "r²SCAN+rVV10": [0.71, 1.31, -1.2, 1.3, 3.0], "optB88-vdW": [0.56, 1.23, -0.3, 2.0, 3.6], "RPBE": [0.58, 1.23, -0.3, 2.0, 3.6], "bonds_at_the_saddle": "C–C 2.33 Å", "log10_prefactor": 12.9}, {"step": "C2H2* → C2H2(g)", "times": "3/2", "rev-vdW-DF2": [3.06, 3.06, -14.7, -9.2, -5.3], "r²SCAN+rVV10": [3.38, 3.38, -18.1, -12.0, -7.7], "optB88-vdW": [2.89, 2.89, -13.0, -7.7, -4.0], "RPBE": [2.31, 2.31, -6.8, -2.6, 0.3], "log10_prefactor": 17.7}, {"step": "2 H* → H2*", "values": "as above"}, {"step": "H2* → H2(g)", "values": "as above"}, {"step": "Ir* → Ir(s)", "values": "as above"}]}, "by_thermodynamics": {"Ir(CH2CHCH2)(CO)3": {"reaction": "Ir(CH2CHCH2)(CO)3(g) → Ir(s) + 13/4 C(s) + 3/2 CO2(g) + 5/4 CH4(g)", "electronic energy, and free energy at 200, 300 and 400 °C with each gas at 1 bar, in eV": {"rev-vdW-DF2": [-3.53, -4.22, -4.36, -4.49], "r²SCAN+rVV10": [-3.64, -4.33, -4.47, -4.6], "optB88-vdW": [-3.45, -4.14, -4.28, -4.41], "RPBE": [-2.73, -3.43, -3.56, -3.69]}}, "H2O2": {"reaction": "1/2 Ir(s) + H2O2(g) → 1/2 IrO2(s) + H2O(g)", "electronic energy, and free energy at 200, 300 and 400 °C with each gas at 1 bar, in eV": {"rev-vdW-DF2": [-2.42, -2.28, -2.25, -2.22], "r²SCAN+rVV10": [-2.63, -2.5, -2.47, -2.43], "optB88-vdW": [-2.54, -2.4, -2.37, -2.34], "RPBE": [-2.03, -1.9, -1.87, -1.83]}}}, "decomposition_in_the_gas": {"method": "Single points in Gaussian bases in our DFT code, on PBE0-D3(BJ) structures, for the single steps that a search with the learned potential OrbMol-v2 found likeliest. Saddles have transition-state theory's rates, and bonds that break without one a ceiling, from rejoining at every collision. Surfaces, chains and routes of several steps aren't counted, and can be far faster. Against 5 measured rates of silanes' and aluminium alkyls' eliminations at high pressure, the rates were off by a mean factor of 18.1 in ωB97M-V, 19.8 in PBE0-D3(BJ) and 86.0 in r²SCAN-D4. So ωB97M-V missed our pass mark (tenfold, with differences under 50% off and 85% right in sign). No transition metal's rate was checked, nor the slowing at low pressure. These rates aren't in the simulation.", "Ir(CH2CHCH2)(CO)3": {"fastest_at_400_°C": "Ir(CH2CHCH2)(CO)3 → Ir(CH2CHCH2)(CO)2 + CO", "log10 of a ceiling on the calculated channels' forward rate per second at 200, 300 and 400 °C": {"ωB97M-V": [6.3, 6.6, 6.7], "PBE0-D3(BJ)": [5.6, 6.2, 6.6], "r²SCAN-D4": [5.3, 6.1, 6.5], "ωB97M(2)": [5.9, 6.4, 6.7], "CCSD(T)": [6.3, 6.7, 6.7]}}, "H2O2": {"fastest_at_400_°C": "H2O2 → 2 OH", "doubts": ["The total lacks H2O2 → H2 + O2, which has no rate but may be faster."], "log10 of a ceiling on the calculated channels' forward rate per second at 200, 300 and 400 °C": {"ωB97M-V": [-11.9, -8.1, -5.5], "PBE0-D3(BJ)": [-11.1, -7.5, -4.9], "r²SCAN-D4": [-10.5, -7.0, -4.5], "ωB97M(2)": [-12.1, -8.3, -5.6], "CCSD(T)": [-11.5, -7.8, -5.2]}}}}, "simulated_growth": {"about": "Simulated every 25 °C. Growth is the metal's atoms a nm² in the last cycle, and counts from 0.15. That deposit may then still be changing, by tenfold or more. What one reactant deposits otherwise is named at about that share, and etching is a net loss of the metal. Such rates assume an endless supply of gas. Self-limited growth needn't be saturated, since the cycle may clear the residues that stop a reactant by itself. A window is where growth is self-limited, the metal's share of the deposit is within 9 at.% of the film's, the precursor doesn't go on depositing with its residues, and no foreign solid is named. One is named only if it's favoured at the end of every dose (in unlimited growth, of the precursor's), among the elements and the incomplete set of compounds, nearly all binary, that were calculated. The face also has to hold over one atom a nm² of each of its foreign elements, even if only in whole ligands, so a solid may be favoured within a window too. Of several, the one that gains most for each of its atoms is named, though another may be more stable. All four functionals put every checked deposition from a halide, a carbonyl or RuO4 too far uphill, by about half of its enthalpy's mean size, so a lack of growth, or etching, may be false even where they agree.", "doubt": "The precursor's carbon has no sink in the model's main runs, so any that stays shuts the face, and limits the growth by assumption. A lack of deposition by the precursor alone, or a window's upper end, is therefore no sign that it's stable. In the other limit, if its carbon can also become graphite with no barrier, which may be too easy, the precursor alone first goes on depositing at 75 °C in rev-vdW-DF2. IrO2 or IrO3 leaves as fast as its vapour pressure in the model allows at 325 to 600 and 650 °C in rev-vdW-DF2; 500 to 650 °C in r²SCAN+rVV10; 325 to 650 °C in optB88-vdW. That rate is an upper bound, and the pressure can be several powers of ten off, so any etching, onset or end of growth there is unsure. Only thresholds tell the two apart, so it may still rise in step with the dose. Whether rev-vdW-DF2 has a window rests on which adsorbates are assumed to crowd each other.", "rev-vdW-DF2": {"outcomes": {"50 to 75 °C": "self-limited growth, with solid C favoured", "100 to 175 °C": "unlimited growth, with solid C favoured", "200 to 250 °C": "self-limited growth", "275 to 650 °C": "unlimited growth, with solid C favoured"}, "°C": [150, 350, 400], "Ir in a cycle": [150, 1300], "Ir from the precursor alone, with no sink for its carbon": [140, 1300], "Ir from the precursor alone, if its residues can form solids, and its carbon graphite, with no barrier": [1400], "C left in broken ligands by its first dose": [11]}, "r²SCAN+rVV10": {"outcomes": {"50 to 100 °C": "self-limited growth, with solid C favoured", "125 to 225 °C": "unlimited growth, with solid C favoured", "250 to 300 °C": "self-limited growth", "325 to 650 °C": "unlimited growth, with solid C favoured"}, "°C": [150, 350, 400], "Ir in a cycle": [8.7, 220], "Ir from the precursor alone, with no sink for its carbon": [5.4, 2.0, 22, 210], "Ir from the precursor alone, if its residues can form solids, and its carbon graphite, with no barrier": [5.5, 220]}, "optB88-vdW": {"outcomes": {"50 °C": "self-limited growth, with solid C favoured", "75 to 100 °C": "unlimited growth, with solid C favoured", "125 to 175 °C": "self-limited growth, with solid C favoured", "200 to 275 °C": "self-limited growth", "300 to 650 °C": "unlimited growth, with solid C favoured"}, "°C": [150, 350, 400], "Ir in a cycle": [1400], "Ir from the precursor alone, with no sink for its carbon": [170, 1400], "Ir from the precursor alone, if its residues can form solids, and its carbon graphite, with no barrier": [1400], "still_changing_in_the_last_cycle": "50 and 100 to 125 °C", "C left in broken ligands by its first dose": [11, 9.3]}, "RPBE": {"outcomes": {"50 to 175 °C": "self-limited growth, with solid C favoured", "200 to 625 °C": "unlimited growth, with solid C favoured", "650 °C": "etching"}, "°C": [150, 350, 400], "Ir in a cycle": [6.1, 9.4, 33, 32, 1700], "Ir from the precursor alone, with no sink for its carbon": [0, 0, 0.46, 5.9, 41, 340, 1900], "Ir from the precursor alone, if its residues can form solids, and its carbon graphite, with no barrier": [0, 0, 0.48, 6.0, 40, 360, 2300], "still_changing_in_the_last_cycle": "75 °C", "C left in broken ligands by its first dose": [0, 0.75, 5.5, 4.4, 3.9]}, "rev-vdW-DF2, if every adsorbate crowds every other": {"50 to 75 °C": "no growth of Ir, with solid C favoured", "100 °C": "no growth of Ir, with solid IrO2 favoured", "125 to 225 °C": "no growth of Ir, with solid C favoured", "250 °C": "no growth of Ir, with solid IrO2 favoured", "275 to 650 °C": "unlimited growth, with solid C favoured"}}, "one_simulated_cycle": {"about": "Only the largest amounts are given.", "doses": [{"dose": "Ir(CH2CHCH2)(CO)3", "gases_given_off_less_taken_up": {"CO(g)": 25, "CO2(g)": 8.4, "CH2CCH2(g)": 3.3, "C2H2(g)": 3.1, "H2O(g)": 0.53}, "left_after_its_purge": {"CHCHC*": 4.1, "CH*": 0.22}}, {"dose": "H2O2", "gases_given_off_less_taken_up": {"H2O(g)": 44, "H2O2(g)": -40, "H2(g)": 0.48, "O2(g)": 0.14}, "left_after_its_purge": {"O*": 11, "IrO3*": 0.053}}]}, "simulated_window_up_to_400_°C": {"RPBE": "none", "rev-vdW-DF2, if every adsorbate crowds every other": "none", "caveat": "Within rev-vdW-DF2's window, a long dose of the precursor by itself favours solid C. It might go on decomposing on that solid, which the model can't show, so a real window may end far lower.", "solids_within_a_cycle": "The model keeps such atoms on top, for another dose to remove, so a real film may be less pure, or that solid.", "self-limited growth, without the window's other conditions": {"RPBE": "50 to 175 °C"}}}